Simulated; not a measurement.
{"formula": "Ru2HfSi", "space_group": "Fm-3m", "property": "doping limits", "method": {"name": "r²SCAN supercells of the charged native defects, at one k-point, corrected for their size, and set against HSE06's band edges", "program": "VASP 6.6.1, with our DFT code for the band edges and the permittivity, and pydefect 0.10.1 for the correction", "known_error": "Where two crystals' limits differed by 0.75 eV or more, the one with the lower value had reached the higher measured carrier density in 26 of 26 p-type pairs, mostly against three oxides, and 36 of 47 n-type ones, and in wide gaps the limits can be too hopeful by 0.7 eV or more."}, "notes": ["A limit is the Fermi level at which the first of these native defects costs nothing, and says nothing of whether a dopant dissolves or is shallow.", "The remaining notes are on the crystal's structure and ground state.", "In an intermetallic compound, boride, carbide or silicide of a transition metal, the gap in r²SCAN can be too wide as well as too narrow."], "values": {"host_band_gap_eV": 0.84, "p_type_limit_above_valence_band_eV": -1.67, "n_type_limit_below_conduction_band_eV": 0.25, "growth_for_these_limits": "the best for each doping"}, "structure": {"cell": {"a": 6.146}, "sites": [["Ru", "8c", 0.25, 0.25, 0.25], ["Hf", "4a", 0, 0, 0], ["Si", "4b", 0.5, 0.5, 0.5]], "relaxed_in": "r²SCAN", "starting_structure": "a calculated one from the Open Quantum Materials Database"}, "ground_state": {"method": "r²SCAN", "program": "our DFT code", "energy_above_hull_meV_per_atom": 0, "magnetic_order": "none"}, "notes_on_the_results": {"notes": ["The limits are from vacancies of Ru, Hf and Si; interstitial Ru, Hf and Si; the antisites Ru on Hf, Ru on Si, Hf on Ru, Hf on Si, Si on Ru and Si on Hf. Net charges are in brackets, with any spin. The elements' usual charges are no guide here, so each is taken with its electrons paired at growing charges of both signs, up to one that is too great for it, and beyond 4 only as far as its ions' full charges lead. Unpaired electrons are tried where one of those states has a level for them. A listed state needn't be the defect's stable one anywhere in the gap, and at a high charge may include carriers that the host traps beside it. A defect that rebuilds its bonds in a way that wasn't calculated may cost less, which would make a limit too hopeful. The supercell has 52 atoms, and its images lie 9.7 Å apart. There, at one mean-value k-point, away from Γ, VASP relaxed 150 defect structures with PBEsol, and then, with r²SCAN, each defect's best at each charge that it held. A relaxation stops, often at its first step in the second functional, once it is predicted to gain under 4 meV more in the first or 8 meV in the second, and that gain is counted. One that runs out of steps may have up to 50 meV left. The size correction (after Kumagai and Oba) uses a static permittivity of 54. Across a direct gap of only 0.43 eV that permittivity may be too large, and so the correction too small.", "Aligned by the mean electrostatic potential, HSE06's valence-band top lies 0.17 eV below r²SCAN's, and its conduction-band bottom 0.32 eV above r²SCAN's, whose gap is 0.35 eV with the supercell's settings. These values leave out spin–orbit coupling, which narrows the ground state's gap by 0.04 eV. The chemical potentials are bounded by the crystal's competing phases, calculated in our DFT code with r²SCAN at 0 K. Any lower form of its own formula is ignored.", "p-type limit: −1.67 eV, counted from the valence-band top into the gap, and so inside the band. Only with the Fermi level there would Ru on Hf (+, spin 1/2), Ru on Si (2+, spin 1) and Si on Ru (4+) cost nothing. This is in the growth that favours p-type doping most, with chemical potentials, counted from the elements at 0 K, of −0.15 eV for Ru, −1.80 eV for Hf and −1.29 eV for Si.", "In that growth, with the Fermi level at the valence-band top, the formation energies, in the order in which the donors would pin it, are 1.67 eV for Ru on Hf (+, spin 1/2), 3.34 eV for Ru on Si (2+, spin 1), 6.68 eV for Si on Ru (4+), 6.94 eV for the Hf vacancy (4+), 3.61 eV for the Ru vacancy (2+), 5.72 eV for Si on Ru (3+, spin 1/2), 7.93 eV for interstitial Si (4+), 6.07 eV for the Hf vacancy (3+, spin 1/2), 11.63 eV for interstitial Ru (5+, spin 1/2), 4.84 eV for Si on Ru (2+), 4.86 eV for Hf on Ru (2+), 7.40 eV for interstitial Si (3+, spin 1/2), 10.60 eV for interstitial Ru (4+), 5.31 eV for the Hf vacancy (2+), 2.79 eV for Ru on Si (+, spin 1/2), 2.88 eV for the Ru vacancy (+, spin 1/2), 9.78 eV for interstitial Ru (3+, spin 1/2), 13.06 eV for interstitial Hf (4+), 7.12 eV for interstitial Si (2+), 12.35 eV for interstitial Hf (3+, spin 1/2), 9.05 eV for interstitial Ru (2+, spin 1), 4.64 eV for the Hf vacancy (+, spin 3/2), 4.68 eV for Si on Ru (+, spin 1/2), 4.86 eV for Hf on Ru (+, spin 1/2), 12.22 eV for interstitial Hf (2+), 8.62 eV for interstitial Ru (+, spin 1/2) and 12.81 eV for interstitial Hf (+, spin 1/2). Where a defect costs more at a greater charge, by these energies it never takes that charge with the Fermi level in the gap. Ru on Hf (+, spin 1/2) has 8 Ru at 2.60 Å and 6 Si at 3.07 Å, where Hf had 8 Ru at 2.66 Å and 6 Si at 3.07 Å.", "n-type limit: 0.25 eV, counted from the conduction-band bottom into the gap. With the Fermi level there, the Ru vacancy (2−) and the Hf vacancy (4−) cost nothing. By HSE06's edges that is too near the edge to tell whether n-type doping is hindered. This is in the growth that favours n-type doping most, with chemical potentials, counted from the elements at 0 K, of −0.13 eV for Ru, −1.60 eV for Hf and −1.52 eV for Si, in equilibrium with solid HfRu from the Materials Project.", "In that growth, with the Fermi level at the conduction-band bottom, the formation energies, in the order in which the acceptors would pin it, are −0.50 eV for the Ru vacancy (2−), −0.99 eV for the Hf vacancy (4−), −0.90 eV for the Si vacancy (4−), −0.08 eV for Ru on Si (3−, spin 3/2), 0.12 eV for Ru on Si (4−, spin 1), 0.22 eV for the Hf vacancy (3−, spin 1/2), 1.25 eV for Ru on Si (5−, spin 1/2), 0.65 eV for Ru on Si (2−, spin 1), 1.49 eV for the Hf vacancy (2−), 0.85 eV for the Ru vacancy (−, spin 1/2), 4.05 eV for Hf on Ru (4−), 2.11 eV for Ru on Hf (2−), 1.39 eV for Ru on Si (−, spin 1/2), 4.54 eV for Hf on Ru (3−, spin 1/2), 8.36 eV for interstitial Si (5−, spin 1/2), 1.93 eV for Ru on Hf (−, spin 1/2), 3.97 eV for Hf on Ru (2−), 8.24 eV for interstitial Ru (4−), 8.30 eV for interstitial Si (4−, spin 1), 7.30 eV for interstitial Ru (3−, spin 1/2), 10.66 eV for interstitial Hf (4−), 2.83 eV for the Hf vacancy (−, spin 1/2), 9.19 eV for interstitial Si (3−, spin 1/2), 10.86 eV for interstitial Hf (3−, spin 1/2), 7.77 eV for interstitial Ru (2−, spin 1), 8.29 eV for interstitial Si (2−), 4.45 eV for Hf on Ru (−, spin 3/2), 11.68 eV for interstitial Hf (2−), 7.81 eV for interstitial Ru (−, spin 1/2), 8.96 eV for interstitial Si (−, spin 1/2) and 11.84 eV for interstitial Hf (−, spin 1/2). Where a defect costs more at a greater charge, by these energies it never takes that charge with the Fermi level in the gap. Around the Ru vacancy (2−), its 4 nearest Hf (at first 2.66 Å away) move about 0.2 Å inwards, its 4 nearest Si (at first 2.66 Å away) move about 0.05 Å outwards, and its 6 nearest Ru (at first 3.07 Å away) move about 0.05 Å outwards.", "The Ru vacancy (4+), the Ru vacancy (3+), the Si vacancy (2+), the Si vacancy (+), Ru on Hf (2+), Ru on Si (4+), Ru on Si (3+), Hf on Ru (4+), Hf on Ru (3+), Hf on Si (2+), Hf on Si (+), Si on Hf (2+), Si on Hf (+) and the Si vacancy (2−) are left out, since each doesn't hold that charge here, and takes electrons from the valence band or from distant atoms. The Ru vacancy (4−), the Ru vacancy (3−), Ru on Hf (4−), Ru on Hf (3−), Hf on Si (2−), Hf on Si (−), Si on Ru (2−), Si on Ru (−), Si on Hf (2−) and Si on Hf (−) are left out, since each doesn't hold that charge here, and gives electrons to the conduction band or to distant atoms. Whether a defect holds a charge was tested only in PBEsol or r²SCAN, so a state that is left out might be held with the Fermi level between r²SCAN's band edge and HSE06's. Both limits lie beyond r²SCAN's own band edges, so such a state could pin the Fermi level sooner. A hole or an electron in a wide orbital that is made of a band's own states is taken to move with that band's edge from r²SCAN to HSE06. The formation energies above include that change, which is 0.69 eV for the Ru vacancy (2+), 0.52 eV for the Ru vacancy (+, spin 1/2), 1.04 eV for the Hf vacancy (2+), 1.04 eV for the Hf vacancy (4+), 1.04 eV for the Hf vacancy (3+, spin 1/2), 0.69 eV for the Hf vacancy (+, spin 3/2), 0.17 eV for interstitial Ru (2+, spin 1), 0.69 eV for interstitial Ru (4+), 0.52 eV for interstitial Ru (3+, spin 1/2), 0.17 eV for interstitial Ru (+, spin 1/2), 0.86 eV for interstitial Ru (5+, spin 1/2), 0.35 eV for interstitial Hf (4+), 0.32 eV for interstitial Hf (+, spin 1/2), 0.17 eV for Ru on Si (2+, spin 1), 0.35 eV for Si on Ru (4+), 0.17 eV for Si on Ru (3+, spin 1/2), 0.17 eV for the Ru vacancy (−, spin 1/2), 0.35 eV for the Hf vacancy (2−), 0.52 eV for the Hf vacancy (−, spin 1/2), 0.17 eV for the Hf vacancy (3−, spin 1/2), 0.32 eV for interstitial Ru (2−, spin 1), 1.28 eV for interstitial Ru (4−), 0.32 eV for interstitial Ru (3−, spin 1/2), 0.64 eV for interstitial Hf (2−), 0.64 eV for interstitial Hf (4−), 0.32 eV for interstitial Hf (−, spin 1/2), 0.32 eV for interstitial Hf (3−, spin 1/2), 0.64 eV for interstitial Si (2−), 0.96 eV for interstitial Si (4−, spin 1), 0.96 eV for interstitial Si (−, spin 1/2), 1.60 eV for interstitial Si (3−, spin 1/2), 1.28 eV for interstitial Si (5−, spin 1/2), 0.64 eV for Ru on Hf (2−), 0.32 eV for Ru on Hf (−, spin 1/2), 0.32 eV for Ru on Si (4−, spin 1), 1.60 eV for Ru on Si (5−, spin 1/2), 0.64 eV for Hf on Ru (4−), 0.32 eV for Hf on Ru (−, spin 3/2) and 0.96 eV for Hf on Ru (3−, spin 1/2). Far inside a band, a charge state that wasn't calculated can form first. So may one that the defect doesn't hold at the band's edge. Such a limit can therefore be too hopeful, by up to about 1 eV."]}, "run_times": {"this_property": ["Our DFT code, r²SCAN single point (4 atoms, 6×6×6 k-mesh): 5 s on 4 vCPUs (Intel Xeon).", "Our DFT code, HSE06 single point (4 atoms, 6×6×6 k-mesh): 8 s on 16 vCPUs (Intel Xeon).", "Our DFT code, r²SCAN single point with band energies (4 atoms, 7×7×7 k-mesh, bands at 4 k-points): 5 s on 4 vCPUs (Intel Xeon).", "Our DFT code, r²SCAN DFPT Γ-point phonons, permittivity and Born charges with their ground state (4 atoms, 9×9×9 k-mesh, 14×14×14 k-mesh for the density and further k-points of its own for the field's response): 35 s on 4 vCPUs (AMD EPYC).", "pydefect, finite-size charge corrections, 231 runs: 1 to 4 s each on 4 vCPUs, summing to 8.3 min.", "Its runs, timed or not, include those on the perfect crystal, and any on an element, but not those behind its hull of competing phases."]}}